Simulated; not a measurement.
{"formula": "SrV2(P2O7)2", "space_group": "P-1", "property": "infrared spectrum", "method": {"name": "r²SCAN+U (U = 1 eV on V), from the harmonic vibrations at Γ and the Born charges, with those charges from Berry phases, and with the electronic permittivity in HSE06", "program": "dft", "known_error": "In our tests of r²SCAN on 200 measured infrared and Raman lines of 41 crystals, half of the frequencies were within 1.6% and nine in ten within 7%, soft ones worst, but no intensity was compared with a measurement; none of those tests was on a magnet."}, "notes": ["In our tests HSE06's electronic permittivity was 5% below the measured one in MnO, and 7 to 25% below PBEsol+U's in four oxides.", "By symmetry, the optical modes are 27Ag, seen in Raman spectra alone; and 33Au, seen in infrared spectra alone.", "The lines are at their harmonic, transverse frequencies. Stability away from Γ wasn't calculated. Intensities are areas, averaged over directions and for a mole of the formula as it's written. A relative one has the largest as 100, and is null where symmetry forbids the line. Only the main shares of the kinetic energy are given. A line with no motion named may still stretch bonds.", "The remaining notes are on the crystal's structure and ground state.", "In our tests on oxides, the gap in r²SCAN with a U missed measured ones by 0.5 eV on average, and was about as often too wide as too narrow.", "r²SCAN+U can choose the wrong magnetic order, or give one to a crystal that really has none."], "caution": "Some of these results are doubtful; see the notes after them.", "structure": {"cell": {"a": 4.815, "b": 7.141, "c": 7.882, "alpha": 89.67, "beta": 87.43, "gamma": 73.3}, "sites": [["Sr", "1a", 0, 0, 0], ["V", "1b", 0, 0, 0.5], ["V", "1e", 0.5, 0.5, 0], ["P", "2i", 0.0283, 0.384, 0.2472], ["P", "2i", 0.382, 0.2266, 0.7039], ["O", "2i", 0.085, 0.2012, 0.3507], ["O", "2i", 0.1202, 0.6482, 0.9152], ["O", "2i", 0.1773, 0.0977, 0.7096], ["O", "2i", 0.1976, 0.4432, 0.6507], ["O", "2i", 0.301, 0.4426, 0.2073], ["O", "2i", 0.3824, 0.8276, 0.4332], ["O", "2i", 0.4884, 0.237, 0.8841]], "relaxed_in": "r²SCAN+U (U = 1 eV on V)", "starting_structure": "a calculated one from the Materials Project"}, "values": {"infrared_active_lines": 33, "strongest_line_cm-1": 1163, "its_intensity_km_per_mol": 2956, "total_intensity_km_per_mol": 19380, "highest_polar_longitudinal_frequency_cm-1": 1288, "lines": [{"frequency_cm-1": 48, "symmetry": "Au", "relative_intensity": 2, "raman_active": false, "kinetic_energy": "Sr 81%"}, {"frequency_cm-1": 91, "symmetry": "Au", "relative_intensity": 3, "raman_active": false, "kinetic_energy": "Sr 57%, O 29%"}, {"frequency_cm-1": 94, "symmetry": "Ag", "relative_intensity": null, "raman_active": true, "kinetic_energy": "O 76%, P 24%"}, {"frequency_cm-1": 121, "symmetry": "Au", "relative_intensity": 1, "raman_active": false, "kinetic_energy": "Sr 44%, O 34%, V 17%"}, {"frequency_cm-1": 131, "symmetry": "Au", "relative_intensity": 2, "raman_active": false, "kinetic_energy": "O 59%, Sr 23%"}, {"frequency_cm-1": 134, "symmetry": "Ag", "relative_intensity": null, "raman_active": true, "kinetic_energy": "O 85%, P 15%", "motion": "bends P₂O₇ groups"}, {"frequency_cm-1": 150, "symmetry": "Ag", "relative_intensity": null, "raman_active": true, "kinetic_energy": "O 92%", "motion": "turns P₂O₇ groups"}, {"frequency_cm-1": 181, "symmetry": "Ag", "relative_intensity": null, "raman_active": true, "kinetic_energy": "O 82%, P 18%"}, {"frequency_cm-1": 185, "symmetry": "Au", "relative_intensity": 0, "raman_active": false, "kinetic_energy": "O 54%, Sr 17%, P 16%"}, {"frequency_cm-1": 195, "symmetry": "Ag", "relative_intensity": null, "raman_active": true, "kinetic_energy": "O 76%, P 24%", "motion": "shifts P₂O₇ groups"}, {"frequency_cm-1": 197, "symmetry": "Au", "relative_intensity": 0, "raman_active": false, "kinetic_energy": "O 77%"}, {"frequency_cm-1": 213, "symmetry": "Au", "relative_intensity": 3, "raman_active": false, "kinetic_energy": "O 77%, V 16%"}, {"frequency_cm-1": 213, "symmetry": "Ag", "relative_intensity": null, "raman_active": true, "kinetic_energy": "O 81%, P 19%"}, {"frequency_cm-1": 231, "symmetry": "Au", "relative_intensity": 1, "raman_active": false, "kinetic_energy": "O 66%, V 25%"}, {"frequency_cm-1": 236, "symmetry": "Au", "relative_intensity": 1, "raman_active": false, "kinetic_energy": "O 77%", "motion": "bends P₂O₇ groups"}, {"frequency_cm-1": 251, "symmetry": "Ag", "relative_intensity": null, "raman_active": true, "kinetic_energy": "O 84%, P 16%", "motion": "bends P₂O₇ groups"}, {"frequency_cm-1": 254, "symmetry": "Ag", "relative_intensity": null, "raman_active": true, "kinetic_energy": "O 79%, P 21%", "motion": "bends P₂O₇ groups"}, {"frequency_cm-1": 261, "symmetry": "Au", "relative_intensity": 2, "raman_active": false, "kinetic_energy": "V 50%, O 40%"}, {"frequency_cm-1": 275, "symmetry": "Au", "relative_intensity": 1, "raman_active": false, "kinetic_energy": "V 65%, O 31%"}, {"frequency_cm-1": 299, "symmetry": "Au", "relative_intensity": 19, "raman_active": false, "kinetic_energy": "V 50%, O 44%"}, {"frequency_cm-1": 306, "symmetry": "Au", "relative_intensity": 5, "raman_active": false, "kinetic_energy": "O 67%, V 24%", "motion": "bends P₂O₇ groups"}, {"frequency_cm-1": 317, "symmetry": "Ag", "relative_intensity": null, "raman_active": true, "kinetic_energy": "O 92%"}, {"frequency_cm-1": 336, "symmetry": "Au", "relative_intensity": 41, "raman_active": false, "kinetic_energy": "V 55%, O 42%", "motion": "stretches V–O"}, {"frequency_cm-1": 350, "symmetry": "Au", "relative_intensity": 14, "raman_active": false, "kinetic_energy": "V 60%, O 34%"}, {"frequency_cm-1": 353, "symmetry": "Ag", "relative_intensity": null, "raman_active": true, "kinetic_energy": "O 84%, P 16%", "motion": "bends P₂O₇ groups"}, {"frequency_cm-1": 374, "symmetry": "Au", "relative_intensity": 0, "raman_active": false, "kinetic_energy": "O 69%", "motion": "bends P₂O₇ groups"}, {"frequency_cm-1": 394, "symmetry": "Ag", "relative_intensity": null, "raman_active": true, "kinetic_energy": "O 86%", "motion": "bends P₂O₇ groups"}, {"frequency_cm-1": 406, "symmetry": "Au", "relative_intensity": 12, "raman_active": false, "kinetic_energy": "O 73%, V 22%", "motion": "bends P₂O₇ groups"}, {"frequency_cm-1": 414, "symmetry": "Ag", "relative_intensity": null, "raman_active": true, "kinetic_energy": "O 95%", "motion": "bends P₂O₇ groups"}, {"frequency_cm-1": 443, "symmetry": "Au", "relative_intensity": 11, "raman_active": false, "kinetic_energy": "O 76%, V 17%", "motion": "bends P₂O₇ groups"}, {"frequency_cm-1": 451, "symmetry": "Au", "relative_intensity": 22, "raman_active": false, "kinetic_energy": "O 80%, V 17%", "motion": "bends P₂O₇ groups"}, {"frequency_cm-1": 457, "symmetry": "Ag", "relative_intensity": null, "raman_active": true, "kinetic_energy": "O 94%", "motion": "bends P₂O₇ groups"}, {"frequency_cm-1": 489, "symmetry": "Ag", "relative_intensity": null, "raman_active": true, "kinetic_energy": "O 74%, P 26%", "motion": "bends P₂O₇ groups"}, {"frequency_cm-1": 490, "symmetry": "Au", "relative_intensity": 0, "raman_active": false, "kinetic_energy": "O 72%, P 20%", "motion": "bends P₂O₇ groups"}, {"frequency_cm-1": 517, "symmetry": "Ag", "relative_intensity": null, "raman_active": true, "kinetic_energy": "O 73%, P 27%", "motion": "bends P₂O₇ groups"}, {"frequency_cm-1": 532, "symmetry": "Ag", "relative_intensity": null, "raman_active": true, "kinetic_energy": "O 72%, P 28%", "motion": "bends P₂O₇ groups"}, {"frequency_cm-1": 532, "symmetry": "Au", "relative_intensity": 5, "raman_active": false, "kinetic_energy": "O 72%, P 21%", "motion": "bends P₂O₇ groups"}, {"frequency_cm-1": 550, "symmetry": "Au", "relative_intensity": 23, "raman_active": false, "kinetic_energy": "O 57%, P 29%", "motion": "bends P₂O₇ groups"}, {"frequency_cm-1": 569, "symmetry": "Ag", "relative_intensity": null, "raman_active": true, "kinetic_energy": "O 83%, P 17%", "motion": "bends P₂O₇ groups"}, {"frequency_cm-1": 579, "symmetry": "Au", "relative_intensity": 3, "raman_active": false, "kinetic_energy": "O 69%, P 20%", "motion": "bends P₂O₇ groups"}, {"frequency_cm-1": 581, "symmetry": "Ag", "relative_intensity": null, "raman_active": true, "kinetic_energy": "O 72%, P 28%", "motion": "bends P₂O₇ groups"}, {"frequency_cm-1": 608, "symmetry": "Au", "relative_intensity": 8, "raman_active": false, "kinetic_energy": "O 63%, P 25%", "motion": "bends P₂O₇ groups"}, {"frequency_cm-1": 624, "symmetry": "Ag", "relative_intensity": null, "raman_active": true, "kinetic_energy": "O 74%, P 26%", "motion": "bends P₂O₇ groups"}, {"frequency_cm-1": 632, "symmetry": "Au", "relative_intensity": 18, "raman_active": false, "kinetic_energy": "O 69%, P 24%", "motion": "bends P₂O₇ groups"}, {"frequency_cm-1": 745, "symmetry": "Au", "relative_intensity": 8, "raman_active": false, "kinetic_energy": "P 57%, O 41%", "motion": "stretches P–O symmetrically"}, {"frequency_cm-1": 763, "symmetry": "Ag", "relative_intensity": null, "raman_active": true, "kinetic_energy": "O 50%, P 50%", "motion": "stretches P–O symmetrically"}, {"frequency_cm-1": 934, "symmetry": "Ag", "relative_intensity": null, "raman_active": true, "kinetic_energy": "O 79%, P 21%", "motion": "stretches P–O"}, {"frequency_cm-1": 938, "symmetry": "Au", "relative_intensity": 56, "raman_active": false, "kinetic_energy": "O 80%, P 20%", "motion": "stretches P–O"}, {"frequency_cm-1": 994, "symmetry": "Ag", "relative_intensity": null, "raman_active": true, "kinetic_energy": "O 70%, P 30%", "motion": "stretches P–O antisymmetrically"}, {"frequency_cm-1": 996, "symmetry": "Au", "relative_intensity": 98, "raman_active": false, "kinetic_energy": "O 68%, P 32%", "motion": "stretches P–O"}, {"frequency_cm-1": 1021, "symmetry": "Au", "relative_intensity": 48, "raman_active": false, "kinetic_energy": "O 72%, P 27%", "motion": "stretches P–O antisymmetrically"}, {"frequency_cm-1": 1038, "symmetry": "Ag", "relative_intensity": null, "raman_active": true, "kinetic_energy": "O 80%, P 20%", "motion": "stretches P–O"}, {"frequency_cm-1": 1042, "symmetry": "Ag", "relative_intensity": null, "raman_active": true, "kinetic_energy": "O 61%, P 39%", "motion": "stretches P–O antisymmetrically"}, {"frequency_cm-1": 1045, "symmetry": "Au", "relative_intensity": 42, "raman_active": false, "kinetic_energy": "O 71%, P 29%", "motion": "stretches P–O antisymmetrically"}, {"frequency_cm-1": 1089, "symmetry": "Au", "relative_intensity": 61, "raman_active": false, "kinetic_energy": "O 72%, P 27%", "motion": "stretches P–O"}, {"frequency_cm-1": 1107, "symmetry": "Ag", "relative_intensity": null, "raman_active": true, "kinetic_energy": "O 80%, P 20%", "motion": "stretches P–O"}, {"frequency_cm-1": 1140, "symmetry": "Ag", "relative_intensity": null, "raman_active": true, "kinetic_energy": "O 64%, P 36%", "motion": "stretches P–O antisymmetrically"}, {"frequency_cm-1": 1142, "symmetry": "Au", "relative_intensity": 42, "raman_active": false, "kinetic_energy": "O 64%, P 36%", "motion": "stretches P–O antisymmetrically"}, {"frequency_cm-1": 1163, "symmetry": "Au", "relative_intensity": 100, "raman_active": false, "kinetic_energy": "O 65%, P 35%", "motion": "stretches P–O antisymmetrically"}, {"frequency_cm-1": 1250, "symmetry": "Ag", "relative_intensity": null, "raman_active": true, "kinetic_energy": "O 63%, P 37%", "motion": "stretches P–O antisymmetrically"}]}, "ground_state": {"method": "r²SCAN+U", "program": "dft", "energy_above_hull_meV_per_atom": 0, "magnetic_order": "ferromagnetic", "kind_of_order_is_decided_in_this_method": false}, "notes_on_the_results": {"notes": ["The second strongest line, at 996 cm⁻¹, is 98% as strong as the strongest, so a small error could make them change places.", "The Born charges, as means over directions and each element's atoms, are 2.57 for Sr, 3.78 for V, 3.97 for P and −1.86 for O.", "The remaining notes are on the crystal's structure and ground state.", "The magnetic order is undecided, since the lowest states are too close to rank with confidence.", "The gap depends on the order: in r²SCAN+U and on the same k-points, another state, with opposed spins and no net moment, has a gap that is 0.07 eV wider."]}, "run_times": {"this_property": ["r²SCAN+U finite-difference Γ-point phonons with their ground state (21 atoms, 60 k-points, spin-polarised): 46 min on 16 vCPUs (AMD EPYC).", "r²SCAN+U single point with Berry-phase polarisation, 64 runs (21 atoms, 96 k-points, spin-polarised): 87 s to 2.2 min each on 16 vCPUs (AMD EPYC), summing to 2.0 h.", "HSE06 single point (21 atoms, 24 k-points, spin-polarised): 5.9 min on 16 vCPUs (AMD EPYC).", "HSE06 DFPT permittivity and Born charges with their ground state (21 atoms, 24 k-points, spin-polarised): 14 min on 32 vCPUs (AMD EPYC).", "Together these used 53 vCPU-hours."]}}